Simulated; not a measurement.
{"formula": "Ba3CuSb2O9", "space_group": "Cc", "property": "relaxed structure and formation energy", "method": {"name": "r²SCAN+U (U = 3 eV on Cu)", "program": "dft", "known_error": "On oxides, oxysalts and halides of mono- and divalent Cu in our tests, each left out of the fit of its elements' energies, it missed measured formation enthalpies by 0.02 eV per atom on average. Its competing phases and elements may have used any of our builds. Put on one zero, their energies agreed within 0.13 meV per atom in nine of ten, but about one magnetic run in fifty ended in another state."}, "notes": ["A learned potential took the relaxation's first steps, and DFT finished it. No distortion of lower symmetry was looked for, except any that an order of spins or orbitals brings, so the crystal may be unstable against one.", "The values with spin–orbit coupling rest on a further run, with no atom moved and the spins started along c. All the others leave it out.", "The hull is built from a list of measured and predicted phases of these elements, in the same method. Most of those were relaxed by a learned potential and then loosely by DFT, which in a few left the potential's cell as it was.", "The energies of the metals with a U, and of O₂, F₂ and Cl₂, each have a shift that is fitted to measured formation enthalpies.", "A label such as Ba1 counts that element's sites, in the structure's order.", "The formation energy is relative to bcc Ba, Cu's fitted energy, rhombohedral Sb and O₂'s fitted energy.", "Its gap is called direct or indirect in the zone of the magnetic cell, which is twice as large as the crystal's primitive cell and folds its bands.", "In our tests on ten oxides and oxychlorides of divalent Cu, the gap in r²SCAN with a U missed measured ones by 0.4 eV on average, and was from 1.0 too narrow to 0.4 too wide.", "r²SCAN+U can choose the wrong magnetic order, or give one to a crystal that really has none.", "With a U, an order of the d orbitals can distort a crystal far more than it really does."], "caution": "Some of these results are doubtful; see the notes after them.", "values": {"formation_energy_eV_per_atom": -2.268, "energy_above_hull_meV_per_atom": 0, "band_gap_eV": 1.45, "gap_is_direct": true, "least_direct_gap_eV": 1.45, "density_g_per_cm3": 6.8, "volume_Å3_per_atom": 14.05, "magnetic_order": "antiferromagnetic", "kind_of_order_is_decided_in_this_method": true, "net_moment_μB_per_formula_unit": 0.0, "formation_energy_with_spin_orbit_eV_per_atom": -2.263, "band_gap_with_spin_orbit_eV": 1.45, "dimensions_of_bonding": 3, "is_polar": true, "nearest_neighbours_Å": {"Sb–O": 1.93, "Cu–O": 1.97, "Ba–O": 2.65}, "neighbours": {"Ba1": "12 O at 2.84 to 3.15 Å [BaO₁₂ anticuboctahedron]", "Ba2": "12 O at 2.77 to 3.46 Å and 3 Cu (2 at 3.39 and 1 at 3.42 Å) [BaO₁₂ cuboctahedron]", "Ba3": "12 O at 2.65 to 3.06 Å [BaO₁₂ cuboctahedron]", "Cu": "6 O (5 at 1.97 to 2.16 and 1 at 2.53 Å) [CuO₆ octahedron, uneven bonds, angles 73 to 98°]", "Sb1 and Sb2": "6 O at 1.93 to 2.07 Å [SbO₆ octahedron, angles 84 to 93°]", "O1, O3, O5, O6 and O9": "1 Sb at 1.93 to 1.98 Å, 1 Cu at 1.97 to 2.16 Å (Sb–O–Cu 85 to 178°) and 4 Ba at 2.78 to 3.06 Å", "O2 and O8": "2 Sb at 2.03 to 2.06 Å (172 to 173° apart) and 4 Ba at 2.80 to 3.26 Å", "O4": "1 Sb at 1.94 Å, 1 Cu at 2.53 Å and 4 Ba at 2.65 to 2.93 Å", "O7": "2 Sb at 2.06 and 2.07 Å (168° apart) and 4 Ba (3 at 2.86 to 2.92 and 1 at 3.46 Å)"}, "shortest_distances_of_other_pairs_Å": {"Cu–Sb": 2.73, "Ba–Sb": 3.5, "Ba–Ba": 3.8}, "lowest_mixture_of_other_formulas": [{"formula": "Ba4Sb2O9", "space_group": "P6_3/m", "share_of_atoms": 0.667, "formation_energy_eV_per_atom": -2.574, "structure_is_by_analogy": true}, {"formula": "BaSb2O6", "space_group": "P-31m", "share_of_atoms": 0.2, "formation_energy_eV_per_atom": -2.174, "structure_is_from": "the Materials Project"}, {"formula": "CuO", "space_group": "C2/c", "share_of_atoms": 0.133, "formation_energy_eV_per_atom": -0.813, "structure_is_from": "the Materials Project"}], "energy_above_that_mixture_meV_per_atom": -9}, "structure": {"cell": {"a": 5.822, "b": 10.03, "c": 14.442, "beta": 91.73}, "sites": [["Ba", "4a", 0, 0.0036, 0], ["Ba", "4a", 0.0058, 0.3295, 0.8657], ["Ba", "4a", 0.0111, 0.3407, 0.1706], ["Cu", "4a", 0.006, 0.3374, 0.4057], ["Sb", "4a", 0.0001, 0.3251, 0.5944], ["Sb", "4a", 0.0145, 0.0079, 0.257], ["O", "4a", 0.0053, 0.1723, 0.3289], ["O", "4a", 0.0297, 0.1591, 0.6742], ["O", "4a", 0.2139, 0.2508, 0.5037], ["O", "4a", 0.2432, 0.2558, 0.0266], ["O", "4a", 0.248, 0.0728, 0.8393], ["O", "4a", 0.272, 0.4296, 0.3267], ["O", "4a", 0.2756, 0.412, 0.6633], ["O", "4a", 0.2766, 0.0868, 0.1819], ["O", "4a", 0.489, 0.0214, 0.009]], "relaxed_in": "r²SCAN+U (U = 3 eV on Cu)", "before_relaxation": {"source": "a calculated one from the Materials Project", "space_group": "P6_3mc", "cell": {"a": 5.887, "c": 14.576}, "sites": [["Ba", "2a", 0, 0, 0], ["Ba", "2b", "1/3", "2/3", 0.1373], ["Ba", "2b", "1/3", "2/3", 0.8324], ["Cu", "2b", "1/3", "2/3", 0.5958], ["Sb", "2a", 0, 0, 0.243], ["Sb", "2b", "1/3", "2/3", 0.4078], ["O", "6c", 0.1616, 0.8384, 0.6671], ["O", "6c", 0.1656, 0.8344, 0.3284], ["O", "6c", 0.4896, 0.5104, 0.4896]]}}, "notes_on_the_results": {"notes": ["The crystal's relaxation began in space group P6_3mc with 30 atoms in the primitive cell, and didn't keep that symmetry.", "Through its 12 O, Ba1 shares faces with 6 Ba, 3 Cu and 5 Sb, and corners with 12 Ba. Through its 12 O, Ba2 shares faces with 7 Ba, 3 Cu and 4 Sb, and corners with 9 Ba and 3 Sb. Through its 12 O, Ba3 shares faces with 7 Ba, 1 Cu and 6 Sb, and corners with 9 Ba and 3 Cu. Through its 6 O, Cu shares faces with 7 Ba and 1 Sb, and corners with 3 Ba and 3 Sb. Through its 6 O, Sb1 shares faces with 7 Ba and 1 Cu, and corners with 3 Ba and 3 Sb (Sb–O–Sb 168 to 173°). Through its 6 O, Sb2 shares faces with 8 Ba, and corners with 3 Cu and 3 Sb (Sb–O–Sb 168 to 173°).", "No other structure of this formula was found to lie lower.", "Occupations of the d shells' natural orbitals, out of 1 for each spin, with U = 3 eV on Cu: Cu, majority 1.00 × 3, 0.99 × 2 and minority 1.00 × 3, 0.99, 0.34.", "The electrons with a U may settle in several states, and this is the lowest that a search found in this cell. The orbitals with a U have less symmetry than the starting structure, and the atoms were free to follow."]}, "run_times": {"relaxation_and_ground_state": ["r²SCAN+U single point (30 atoms, 32 k-points, spin-polarised): 88 s on 4 vCPUs (AMD EPYC).", "r²SCAN+U search for the lowest filling of the orbitals, 2 runs (30 atoms, 9 k-points, spin-polarised, light settings): 43 s to 7.4 min each on 4 vCPUs (AMD EPYC).", "r²SCAN+U search for the lowest filling of the orbitals (60 atoms, 4 k-points, spin-polarised, light settings): 38 s on 16 vCPUs (AMD EPYC).", "r²SCAN+U single point, 6 runs (30 atoms): from 21 s (24 k-points, light settings) to 85 s (32 k-points, spin-polarised) on 4 vCPUs (AMD EPYC), summing to 6.5 min.", "r²SCAN+U single point, 20 runs (spin-polarised): from 14 s (30 atoms, 24 k-points) to 1.8 min (60 atoms, 48 k-points) on 16 vCPUs (AMD EPYC), summing to 11 min.", "r²SCAN+U relaxation, 2 runs (30 atoms, spin-polarised): 51 s (24 k-points, 8 steps) and 1.7 min (50 k-points, 11 steps) on 16 vCPUs (AMD EPYC).", "r²SCAN+U single point with band energies, 3 runs (60 atoms, spin-polarised): from 52 s (8 k-points, bands at 10 k-points) to 3.6 min (48 k-points, bands at 46 k-points) on 16 vCPUs (AMD EPYC), summing to 5.9 min.", "r²SCAN+U+SOC single point with band energies (60 atoms, 8 k-points, bands at 10 k-points): 2.8 min on 16 vCPUs (AMD EPYC).", "Together these used 7.2 vCPU-hours."]}}